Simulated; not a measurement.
{"formula": "ZnS", "space_group": "F-43m", "property": "the elastic constants, and the bulk, shear and Young's moduli, in a hybrid", "method": {"name": "small strains in a hybrid, starting from the crystal as relaxed in r²SCAN0", "program": "dft", "run_in": "r²SCAN0", "as_run": ["The DFT code strained the relaxed crystal in r²SCAN0. Its stresses are corrected for a coarse k-mesh by runs of r²SCAN."], "in_general": "The crystal is strained slightly along each independent direction, in the hybrid that relaxed it and its own magnetic order. Each cell's atoms are relaxed on a coarse k-mesh, and r²SCAN's change of stress on a fine one corrects for that, except in a magnetic or correlated insulator, or where a strain nearly closes r²SCAN's gap. The moduli are Hill's means at 0 K. The DFT code relaxes the crystal and each strained cell's atoms, and gives the stresses. Our own scripts combine them and fit the constants."}, "notes": ["The DFT code strained the relaxed crystal in r²SCAN0. Its stresses are corrected for a coarse k-mesh by runs of r²SCAN."], "values": {"bulk_modulus_in_GPa": 81, "shear_modulus_in_GPa": 36, "Young's_modulus_in_GPa": 95}, "structure": {"cell": {"a": 5.393}, "sites": [["Zn", "4a", 0, 0, 0], ["S", "4c", 0.25, 0.25, 0.25]], "relaxed_in": "r²SCAN0", "starting_structure": "a measured one from the Crystallography Open Database"}, "notes_on_the_results": {"notes": ["Elastic constants in GPa (atoms relaxed under strains of about 1%): C₁₁ = 110, C₁₂ = 66.4, C₄₄ = 50.8.", "A polycrystal, by Hill's mean: bulk modulus 81.0 GPa, shear modulus 36.2 GPa, Young's modulus 94.6 GPa, Poisson's ratio 0.31.", "Held at the hybrid's lattice and not its own, and with its atoms relaxed, r²SCAN gives a bulk modulus of 78.0 GPa and a shear modulus of 35.8 GPa."]}, "run_times": {"this_calculation": ["r²SCAN relaxation in a fixed cell for the elastic constants, 3 runs (2 atoms, 432 k-points): from 2 s (1 step) to 9 s (3 steps) on 4 vCPUs (AMD EPYC), summing to 17 s.", "r²SCAN0 relaxation in a fixed cell for the elastic constants, 2 runs (2 atoms, 5×5×5 k-mesh, 1 step): 6 to 16 s each on 16 vCPUs (AMD EPYC).", "r²SCAN single point for the elastic constants, 4 runs (2 atoms): from 1 s (5×5×5 k-mesh) to 4 s (432 k-points) on 4 vCPUs (AMD EPYC), summing to 10 s.", "Together these used 7.7 vCPU-minutes."]}}